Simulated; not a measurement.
{"formula": "Mg2Ni3Ga2", "space_group": "R-3m", "property": "orbital make-up of the electronic states", "method": {"name": "r²SCAN, with Löwdin's projections of the states", "program": "our DFT code", "known_error": "In our tests on 61 crystals, our DFT code and VASP agreed within 0.05 eV on a centre and 1 point on a share nine times in ten, but another choice of orbitals often changes a share by 10 to 60% of itself, and typically moves a centre by 0.1 eV, or by 0.3 for an early metal's d and 0.7 for a metal's p."}, "notes": ["Our DFT code projects the states on free atoms' orbitals, made orthogonal by Löwdin's method, and our own script averages over energy, so counts and shares are approximate.", "A shell's centre is the mean energy of the middle 80% of its filled states, over all its element's atoms, and its marks are the means around their 10% and 90% points. Its count includes its share of the bonds, so a formally empty shell has one too.", "Energies are from the Fermi level, and states are counted down to −12 eV, or −17 for Ga 4s and Ga 4p. A shell may have gaps between its marks, so its centre is a mean and needn't be a level. Weight in a distant band can pull a mark far out, and the centre too.", "Densities of states are of both spins, and are converged to about 5%, except beside narrow peaks and in dips. Those at the Fermi level are averaged over about 0.1 eV, so beside a steep edge they take in its tail.", "The rest of the states lies in shells that aren't named, such as most elements' outer s, or in no orbital, as between the atoms. Most metals' empty p shells aren't projected on, so their neighbours' counts and shares take in part of that weight."], "structure": {"cell": {"a": 4.206, "c": 19.282}, "sites": [["Mg", "6c", 0, 0, 0.3827], ["Ni", "3a", 0, 0, 0], ["Ni", "6c", 0, 0, 0.2489], ["Ga", "6c", 0, 0, 0.1265]], "relaxed_in": "r²SCAN", "starting_structure": "a calculated one from the Alexandria database"}, "values": {"filled_shells": {"Ni 3d": {"electrons_per_atom": 9.0, "centre_eV": -1.76, "lower_mark_eV": -3.0, "upper_mark_eV": -0.9}, "Ga 4s": {"electrons_per_atom": 1.3, "centre_eV": -6.7, "lower_mark_eV": -9.3, "upper_mark_eV": -3.0}, "Ga 4p": {"electrons_per_atom": 2.6, "centre_eV": -3.32, "lower_mark_eV": -7.1, "upper_mark_eV": -0.7}}, "states_at_the_fermi_level_per_eV_per_atom": 0.36, "mean_states_per_eV_per_atom_in_ranges_from_the_fermi_level": {"−1.5 to 0 eV": 1.27, "−0.3 to 0 eV": 0.46, "0 to 0.3 eV": 0.31, "0 to 1.5 eV": 0.29}, "shares_at_the_fermi_level_percent": {"Ni 3d": 48, "Ga 4p": 27, "Ga 4s": 3, "the rest": 22}, "states_at_the_fermi_level_per_eV_per_atom_of_its_element": {"Ni 3d": 0.41, "Ga 4s": 0.044, "Ga 4p": 0.34}}, "ground_state": {"method": "r²SCAN", "program": "our DFT code", "energy_above_hull_meV_per_atom": 109, "magnetic_order": "none"}, "notes_on_the_results": {"notes": ["Within 1.5 eV of the Fermi level the density of states, per eV and atom and averaged over about 0.1 eV, is highest (3.21) at −1.30 eV. It stays above half of that from −1.88 to −1.07 eV, which reaches beyond those 1.5 eV. Within 1.5 eV of the Fermi level it is lowest (0.26) at +0.85 eV."]}, "run_times": {"this_property": ["Our DFT code, r²SCAN single point with density of states (7 atoms, 10×10×10 k-mesh, 18×18×18 k-mesh for the density of states): 13 s on 16 vCPUs (AMD EPYC)."]}}